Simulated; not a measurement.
{"formula": "CaZn2N2", "space_group": "P-3m1", "property": "the gap, split-off energies, and Rashba and valley splittings of an insulator", "method": {"name": "a study of the band edges with spin–orbit coupling, starting from the crystal as relaxed in r²SCAN", "program": "dft", "settings": {"functional": "r2SCAN"}, "run_in": "r²SCAN with spin–orbit coupling", "as_run": ["The DFT code calculated the crystal again in r²SCAN with spin–orbit coupling, self-consistently and with no atom moved."], "in_general": "The DFT code finds the band edges self-consistently with spin–orbit coupling, on the ground state's structure. A Rashba or other linear coefficient is half the slope at which the spins' branches part, from where time reversal joins them. In r²SCAN, split-off energies lie typically 5% under the measurements in Carrier and Wei (arXiv:cond-mat/0403409). One giant Rashba splitting matches Sakano's photoemission (arXiv:1205.3005). The gaps are too narrow. The DFT code gives the levels and spins. Our own scripts take their differences and slopes, and take the crystal field out of a split-off energy by Hopfield's model."}, "notes": ["The DFT code calculated the crystal again in r²SCAN with spin–orbit coupling, self-consistently and with no atom moved.", "The crystal has an inversion, which with time reversal keeps every level twofold, so no band's spins are split."], "values": {"band_gap_with_spin–orbit_coupling_in_r²SCAN_in_eV": 1.12, "split-off_energy_of_the_valence_edge_in_r²SCAN_in_eV": null, "spin_splitting_at_the_valence_edge_in_r²SCAN_in_meV": 0, "linear_coefficient_of_the_valence_edge's_spin_splitting_in_r²SCAN_in_eV_Å": 0, "share_of_Rashba's_pattern_in_the_valence_edge's_spins_in_r²SCAN_in_%": 0, "share_of_the_valence_edge's_spins_on_one_axis_in_r²SCAN_in_%": null, "overall_share_of_the_valence_edge's_spins_on_one_axis_in_r²SCAN_in_%": null, "split-off_energy_of_the_conduction_edge_in_r²SCAN_in_eV": null, "spin_splitting_at_the_conduction_edge_in_r²SCAN_in_meV": 0, "linear_coefficient_of_the_conduction_edge's_spin_splitting_in_r²SCAN_in_eV_Å": 0, "share_of_Rashba's_pattern_in_the_conduction_edge's_spins_in_r²SCAN_in_%": 0, "share_of_the_conduction_edge's_spins_on_one_axis_in_r²SCAN_in_%": null, "overall_share_of_the_conduction_edge's_spins_on_one_axis_in_r²SCAN_in_%": null, "valley_splitting_of_the_valence_edge_in_r²SCAN_in_meV": 0}, "structure": {"cell": {"a": 3.44, "c": 5.977}, "sites": [["Ca", "1a", 0, 0, 0], ["Zn", "2d", "1/3", "2/3", 0.3617], ["N", "2d", "1/3", "2/3", 0.7387]], "relaxed_in": "r²SCAN", "starting_structure": "a calculated one from the Materials Project"}, "notes_on_the_results": {"notes": ["Band gap with the coupling: 1.12 eV, direct, at Γ, against 1.13 eV without it.", "Without the coupling, the valence edge at Γ has three levels within 201 meV. With it, the second pair of levels there lies 12 meV lower than the first, and the third 207 meV lower. The closest fit to one threefold level has a split-off energy of 17 meV. That doesn't count as a value, since unrelated levels can fit so small an energy by chance.", "Without the coupling, the conduction edge isn't a threefold level that lies clear of the other bands, so it gets no split-off energy."]}, "run_times": {"this_calculation": ["r²SCAN+SOC single point with band energies (5 atoms, 196 k-points, with a search for the band edges over many further k-points): 4 s on 16 vCPUs (AMD EPYC)."]}}